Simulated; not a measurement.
{"formula": "RbAg2AsS4", "space_group": "I222", "property": "Bader charges", "method": {"name": "r²SCAN+rVV10, with Bader's analysis of the density", "program": "our DFT code", "known_error": "In our tests on over 100 crystals, our DFT code's and VASP's mean charges of an element differed by 0.01 e in the median, and by about 0.3 e at most, in perchlorates, where our DFT code's match a calculation with all the electrons."}, "notes": ["A Bader charge is not an oxidation state: in a salt it's usually smaller, and in an alloy it also counts how the atoms share the space.", "Our own script averages the atoms' charges, and gives any maximum of the density on a bond between two like atoms of a non-metal or metalloid to those atoms.", "The remaining notes are on the crystal's structure and ground state.", "r²SCAN+rVV10 puts Cu's and Ag's filled d levels too high, so such a compound's gap is typically 0.6 to 1.1 eV too narrow, and can close."], "values": {"mean_charges_e": {"Rb": 0.81, "Ag": 0.42, "As": 1.19, "S": -0.71}, "mean_basin_volumes_Å3": {"Rb": 24.8, "Ag": 22.2, "As": 14.2, "S": 27.2}}, "structure": {"cell": {"a": 6.648, "b": 7.01, "c": 8.249}, "sites": [["Rb", "2a", 0, 0, 0], ["Ag", "4j", 0, 0.5, 0.197], ["As", "2c", 0, 0, 0.5], ["S", "8k", 0.1875, 0.1844, 0.3497]], "relaxed_in": "r²SCAN+rVV10", "starting_structure": "a calculated one from the Alexandria database"}, "ground_state": {"method": "r²SCAN+rVV10", "program": "our DFT code", "energy_above_hull_meV_per_atom": 0, "magnetic_order": "none"}, "run_times": {"this_property": ["Our DFT code, r²SCAN+rVV10 single point with Bader charges (8 atoms, 192 k-points): 30 s on 4 vCPUs (Intel Xeon)."]}}